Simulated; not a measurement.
{"formula": "LiCl", "space_group": "Fm-3m", "property": "the elastic constants, and the bulk, shear and Young's moduli", "method": {"name": "small strains, starting from the crystal as relaxed in vdW-DF-cx", "program": "VASP 6.6.1", "run_in": "vdW-DF-cx", "as_run": ["VASP strained the relaxed crystal, in vdW-DF-cx."], "in_general": "The cell is strained slightly along each independent direction, its atoms are relaxed, and the elastic constants are read from the stresses, in the ground state's own method and magnetic order. The moduli are Hill's means for a dense polycrystal at 0 K. They say how a perfect crystal gives at first, and nothing of when it yields or breaks. Our DFT code, VASP or ABINIT gives the forces and stresses, and our own scripts fit the constants to them. Outside our DFT code they also relax the atoms, and they correct VASP's stress for its cutoff."}, "notes": ["VASP strained the relaxed crystal, in vdW-DF-cx."], "structure": {"cell": {"a": 5.101}, "sites": [["Li", "4a", 0, 0, 0], ["Cl", "4b", 0.5, 0.5, 0.5]], "relaxed_in": "vdW-DF-cx", "starting_structure": "a measured one from the Crystallography Open Database"}, "values": {"bulk_modulus_in_GPa": 35, "shear_modulus_in_GPa": 24, "Young's_modulus_in_GPa": 59}, "notes_on_the_results": {"notes": ["Elastic constants in GPa (atoms relaxed under strains of about 1%): C₁₁ = 64.7, C₁₂ = 19.4, C₄₄ = 25.5.", "A polycrystal, by Hill's mean: bulk modulus 34.5 GPa, shear modulus 24.3 GPa, Young's modulus 59.1 GPa, Poisson's ratio 0.21."]}, "run_times": {"this_calculation": ["The learned potential PET-OMat, finite-difference Hessian to precondition DFT's relaxation, 2 runs (2 atoms): 1 s each on 4 vCPUs (AMD EPYC).", "VASP, vdW-DF-cx relaxation in a fixed cell for the elastic constants, 2 runs (2 atoms, 8×8×8 k-mesh, 1 step): 12 to 14 s each on 16 vCPUs.", "Together these used 7.1 vCPU-minutes."]}}